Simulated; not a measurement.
{"formula": "YNi3Cu9", "space_group": "C2/m", "property": "plasma frequency and Fermi velocity", "method": {"name": "r²SCAN", "program": "The DFT code and BoltzTraP2 26.3.1", "known_error": "In our tests on 28 metals, its plasma frequencies missed the measured ones by 13% in the median and were mostly too high, most of all in the magnets Fe and FeSn, at 1.7 and 2.6 times the measured."}, "notes": ["BoltzTraP2 interpolated the bands from 2682 irreducible k-points. The sums over the Fermi surface are at 300 K, without spin–orbit coupling. The plasma frequency is Drude's, unscreened. All electrons are taken to have one mean free path λ, which isn't calculated. Correlations that make electrons heavier are left out."], "structure": {"cell": {"a": 4.768, "b": 11.694, "c": 6.288, "beta": 111.27}, "sites": [["Y", "2a", 0, 0, 0], ["Ni", "2c", 0, 0, 0.5], ["Ni", "4e", 0.25, 0.25, 0], ["Cu", "2d", 0, 0.5, 0.5], ["Cu", "8j", 0.1112, 0.3879, 0.2229], ["Cu", "8j", 0.1648, 0.1776, 0.3511]], "relaxed_in": "r²SCAN", "starting_structure": "a calculated one from the Alexandria database"}, "values": {"plasma_frequency_eV": 4.19, "rms_fermi_velocity_1e5_m_per_s": 4.36, "resistivity_times_mean_free_path_1e-16_ohm_m2": 12.9, "lowest_plasma_frequency_eV": 4.08, "highest_plasma_frequency_eV": 4.39, "resistivity_times_mean_free_path_along_best_axis_1e-16_ohm_m2": 11.8, "resistivity_times_mean_free_path_along_worst_axis_1e-16_ohm_m2": 13.6}, "ground_state": {"method": "r²SCAN", "program": "dft", "energy_above_hull_meV_per_atom": 30, "magnetic_order": "none"}, "notes_on_the_results": {"notes": ["The plasma frequency is 4.39 eV at 7° from [101], 4.11 along b and 4.08 at 10° from [10−1], with a root mean square of 4.19. On their own k-mesh, these sums have 0.44 states per eV and atom at the Fermi level.", "The resistivity times λ is 11.8 × 10⁻¹⁶ Ω m² at 19° from [101], 13.3 at 2° from [10−1] and 13.6 along b, with a harmonic mean of 12.9."]}, "run_times": {"this_property": ["r²SCAN single point with band energies, 12 runs (13 atoms, 324 k-points): from 15 s (bands at 138 k-points) to 72 s (bands at 536 k-points) on 16 vCPUs, summing to 7.1 min.", "BoltzTraP2, band interpolation and Boltzmann transport, 4 runs (13 atoms, 7 bands): from 4 s (138 irreducible k-points) to 37 s (2,682 irreducible k-points) on 4 vCPUs (AMD EPYC), summing to 53 s.", "Together these used 2.0 vCPU-hours."]}}